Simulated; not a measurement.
{"property": "core-level binding energies and their shifts (XPS)", "surface": "α-cristobalite SiO₂(101) with 4.9 single silanols per nm²", "species": "What this step leaves on the surface.", "step": "Neutral ligand's displacement, on α-cristobalite SiO₂(101) with 4.9 single silanols per nm²: a surface O displaces CO from Fe(CO)₅", "equation": "Fe(CO)₅ → Fe(CO)₄* + CO", "notation": "A star marks what is bound to the surface. CO is carbonyl.", "molecules": ["Fe(CO)₅, pentacarbonyliron", "CO, carbon monoxide"], "structure_from": "r²SCAN+rVV10 in our DFT code relaxed it, after a search with a learned potential. In that functional the step's energy is +1.00 eV, where a negative one is downhill. That doesn't show that the step occurs, and the product may have lower forms.", "series": ["Core levels after a step on several surfaces: a surface X displaces CO from Fe(CO)₅, changing the surface"], "slab": "The slab was cut from the bulk crystal, with two sheets of tetrahedra. Its lowest layers are held at the bulk's places, and their cut bonds are capped with H. Its top was annealed with the learned potential PET-MAD-S 1.6, and r²SCAN+rVV10 then chose among several forms. Here its cell has 68 O, 32 Si, 16 H, Fe and 4 C in all, on 1.63 nm², which makes 0.61 of the added species per nm².", "definition": "A binding energy is the energy that takes one electron out of that atom's core shell, with the other electrons relaxed and the nuclei held, as in the main line of an X-ray photoelectron spectrum (XPS). It counts from the clean face's vacuum level, with the substrate's own lines held where they are on the clean face, as spectra are aligned in practice. A measured spectrum counts from the sample's Fermi level, and so lies several eV lower, so it's the distances between the lines here, the substrate's included, that compare with one. A shift is this line less the other, so that a positive one is a higher binding energy. Its initial-state part is the change in the depth of the shell's Kohn–Sham level without a hole, and its final-state part is the rest, which is negative where the hole is better screened. Satellites, multiplets and vibrations are left out.", "method": "Plane-wave PAW DFT in VASP 6.6.1, in r²SCAN, HSE06 and PBEsol, all on that one structure, with a cutoff of 450 eV, real-space projectors, Gaussian smearing of 0.05 eV, the Γ point, and the Coulomb kernel cut off across the vacuum. The PAW files are O, Si_GW, H, Fe_sv_GW and C. Each energy is the difference of two self-consistent total energies, with and without the hole (ΔSCF). The hole is spherical and has no spin, and the rest of the core is frozen. The runs have no spin. The electron leaves the slab. Our own classical correction turns the thin slab, with a hole in every cell, into a thick solid with one hole. It treats the hole as a charge in a layered dielectric (after Komsa and Pasquarello, Phys. Rev. Lett. 110, 095505, 2013), whose permittivity is the slab's own answer to a field in r²SCAN. With a hole the bands' fillings are held, with few or no empty bands, so VASP's warnings of too few bands and of their order are expected. The energy is minimised until a step gains under 3 meV, or for at most 16 steps (twice, if those still gain over 30), in PBEsol from the ground state's orbitals, and then in each other functional from the last one's. That aims at the state which grows out of the ground state, though where the hole pulls an empty level down, electrons can drift into it. Charges are Bader's, from critic2, and count the hole's own. They're only a rough guide to a shift, since a hole makes its atom's basin swell, and the border between two atoms of one element moves easily. So a species' gain of Bader electrons overstates what the hole draws from the slab, most of all where its atom is bonded to the surface. A bond here is a distance within about 0.4 Å of the sum of two covalent radii.", "scale": "The calculation gives only differences, so each functional is made to match one measured line of each element, which no shift depends on: Fe 2p3/2 at 706.8 eV from the Fermi level in LaFePO (as given by Kamihara et al., 2008), with HSE06 made to match r²SCAN on Fe(CO)5 gas instead; O 1s at 539.9 eV in H2O gas (as given by Ozaki et al., 2016); C 1s at 290.84 eV in CH4 gas (as given by Wang and Chong, 2025); Si 2p3/2 at 107.1 eV in SiH4 gas (our estimate from the 107.3 eV that Ozaki et al., 2016 give for Si 2p, which we take for the doublet's centre). ", "known_errors": "Our lab check was on OH, water and small molecules on oxides, half of them on TiO₂. r²SCAN missed 14 measured shifts between two lines of one element in one sample by 0.30 eV on average, or 11% of their mean size (HSE06 by 0.31 eV and PBEsol by 0.29 eV), and by 1.1 at most, and had the right sign in 14 of the 14 of 0.2 eV or more. It missed 4 distances between lines of unlike elements by 0.34 eV on average, or 0.16% (HSE06 by 0.26 eV and PBEsol by 0.53 eV), and by 0.5 at most. That met our own marks. It had no case like this one, with such a species on this sort of substrate, so these values' errors may be larger. A transition metal's own line in a compound is less sure: r²SCAN missed 6 measured shifts of Ti, Cr, Fe and Co between gases by 0.45 eV on average, or 18% (HSE06 by 0.30 eV). The scale of Fe is set in a metallic crystal, and carries over to other materials less well. On such scales r²SCAN's binding energies of gases were off from measurements by -0.1 to +0.1 eV for Sn, -1.2 to -0.3 eV for Ti, -1.1 to -0.3 eV for Cr, +0.3 to +0.4 eV for Fe and +0.2 to +0.9 eV for Co (at most 0.3%), and no other element was tested. A distance between such a line and another element's has that error too, and shifts between like compounds should be surer. On the molecules by which we chose the PAW files, r²SCAN's shifts differed on average from those of all-electron PySCF, whose whole core relaxes, by 0.02 eV for Fe (1%; 2 molecules; 0.02 eV in the final-state part alone), 0.03 eV for O (2%; 8 molecules; 0.05 eV in the final-state part alone), 0.05 eV for C (1%; 10 molecules; 0.03 eV in the final-state part alone) and 0.18 eV for Si (7%; 6 molecules; 0.11 eV in the final-state part alone). In tests on a few insulators and semiconductors, a line moved by 0.03 eV on average and 0.16 at most with the holes twice as far apart, at the same coverage (21 holes, in PBEsol); by 0.03 eV on average and 0.10 at most with a thicker slab (9 holes, in PBEsol); by 0.01 eV on average and 0.08 at most with a finer k-mesh (15 holes, in PBEsol); by 0.03 eV on average and 0.13 at most with a cutoff of 600 eV and exact projectors (9 holes, in r²SCAN). Between our thin slabs of one compound, the distance of the substrate's own lines from each other varies by up to about 0.4 eV (0.7 in SrTiO₃). No shift of a surface species from a free molecule was checked against measurements, and such a one also has the error of the face's vacuum level. The lines are for this coverage, and include the field of the species in the other cells. In three PBEsol tests outside metals, a quarter of the coverage moved a line by 0.14 to 0.37 eV, or 14 to 27% of the species' change to the vacuum level. A line also depends on its structure: bonds 0.02 Å shorter moved one molecule's Hf 4f by 0.22 eV.", "substrate": {"about": "Its own lines are of a hole on one atom near the clean slab's middle, which is only 4 Å under its outermost atoms, moved by their initial-state shifts to the mean of that element's atoms there.", "binding_energy_eV": {"Si 2p3/2": {"r²SCAN": 108.64, "HSE06": 108.69, "PBEsol": 108.4}, "O 1s": {"r²SCAN": 537.97, "HSE06": 537.95, "PBEsol": 537.94}}, "electronic_permittivity_in_the_slab's_middle_in_r²SCAN": 2.2, "change_of_the_vacuum_level_from_the_clean_face's_in_r²SCAN_eV": 0.14}, "lines": [{"line": "Fe 2p3/2", "atom": "Fe1", "which_is": "Fe in C4FeO4, bonded to 4 C, and to O of the surface", "atoms_like_it_with_itself": 1, "bond_lengths_ang": {"C": [1.74, 1.76, 1.78, 1.8], "surface O": [2.13]}, "height_over_the_clean_face's_outermost_heavy_atom_ang": 1.4, "doubt": "Its energy was slow to settle, probably as electrons drifted into a level that the hole pulls down. So every functional's value may include some or all of that transfer, and a measured line may be split, or lie higher. ", "binding_energy_eV": {"r²SCAN": 714.69, "HSE06": 714.7, "PBEsol": 714.57}, "shifts": [{"from": "free Fe(CO)5's Fe bonded to 5 C", "eV": {"r²SCAN": -1.52, "HSE06": -1.51, "PBEsol": -1.49}, "initial-state_part_in_r²SCAN_eV": -0.92, "final-state_part_in_r²SCAN_eV": -0.6}], "in_r²SCAN": {"bader_charge_without_and_with_the_hole_e": [0.8, 0.77], "species'_gain_of_bader_electrons_with_the_hole": 0.1, "correction_for_the_hole's_images_already_included_eV": 2.24}}, {"line": "O 1s", "atom": "O2", "which_is": "O in C4FeO4, bonded to C", "atoms_like_it_with_itself": 2, "bond_lengths_ang": {"C": [1.15]}, "height_over_the_clean_face's_outermost_heavy_atom_ang": 4.1, "doubt": "Its energy was slow to settle, probably as electrons drifted into a level that the hole pulls down. So every functional's value may include some or all of that transfer, and a measured line may be split, or lie higher. ", "binding_energy_eV": {"r²SCAN": 538.56, "HSE06": 538.55, "PBEsol": 538.59}, "shifts": [{"from": "the substrate's own line", "eV": {"r²SCAN": 0.59, "HSE06": 0.6, "PBEsol": 0.65}, "initial-state_part_in_r²SCAN_eV": 1.05, "final-state_part_in_r²SCAN_eV": -0.46}, {"from": "free Fe(CO)5's O bonded to C (the mean of 5 such atoms, at 540.09 eV in r²SCAN, which lie from 539.90 to 540.36)", "eV": {"r²SCAN": -1.53, "HSE06": -1.51, "PBEsol": -1.5}, "initial-state_part_in_r²SCAN_eV": -0.89, "final-state_part_in_r²SCAN_eV": -0.64}], "in_r²SCAN": {"bader_charge_without_and_with_the_hole_e": [-1.16, -0.67], "species'_gain_of_bader_electrons_with_the_hole": 0.09, "range_of_the_like_atoms'_initial-state_shifts_from_this_one_eV": [0.0, 0.13], "correction_for_the_hole's_images_already_included_eV": 2.31}}, {"line": "O 1s", "atom": "O3", "which_is": "O in C4FeO4, bonded to C", "atoms_like_it_with_itself": 2, "bond_lengths_ang": {"C": [1.14]}, "height_over_the_clean_face's_outermost_heavy_atom_ang": 1.4, "doubt": "Its energy was slow to settle, probably as electrons drifted into a level that the hole pulls down. So every functional's value may include some or all of that transfer, and a measured line may be split, or lie higher. ", "binding_energy_eV": {"r²SCAN": 539.21, "HSE06": 539.26, "PBEsol": 539.14}, "shifts": [{"from": "the substrate's own line", "eV": {"r²SCAN": 1.24, "HSE06": 1.31, "PBEsol": 1.2}, "initial-state_part_in_r²SCAN_eV": 1.75, "final-state_part_in_r²SCAN_eV": -0.51}, {"from": "free Fe(CO)5's O bonded to C (the mean of 5 such atoms, at 540.09 eV in r²SCAN, which lie from 539.90 to 540.36)", "eV": {"r²SCAN": -0.88, "HSE06": -0.8, "PBEsol": -0.95}, "initial-state_part_in_r²SCAN_eV": -0.19, "final-state_part_in_r²SCAN_eV": -0.69}], "in_r²SCAN": {"bader_charge_without_and_with_the_hole_e": [-1.12, -0.67], "species'_gain_of_bader_electrons_with_the_hole": 0.1, "range_of_the_like_atoms'_initial-state_shifts_from_this_one_eV": [0.0, 0.18], "correction_for_the_hole's_images_already_included_eV": 2.22}}, {"line": "C 1s", "atom": "C4", "which_is": "C in C4FeO4, bonded to O and Fe", "atoms_like_it_with_itself": 4, "bond_lengths_ang": {"O": [1.16], "Fe": [1.74]}, "height_over_the_clean_face's_outermost_heavy_atom_ang": 1.1, "doubt": "Its energy was slow to settle, probably as electrons drifted into a level that the hole pulls down. So every functional's value may include some or all of that transfer, and a measured line may be split, or lie higher. ", "binding_energy_eV": {"r²SCAN": 292.44, "HSE06": 292.72, "PBEsol": 292.47}, "shifts": [{"from": "free Fe(CO)5's C bonded to O and Fe (the mean of 5 such atoms, at 293.97 eV in r²SCAN, which lie from 293.77 to 294.26)", "eV": {"r²SCAN": -1.53, "HSE06": -1.56, "PBEsol": -1.5}, "initial-state_part_in_r²SCAN_eV": -0.69, "final-state_part_in_r²SCAN_eV": -0.84}], "in_r²SCAN": {"bader_charge_without_and_with_the_hole_e": [0.91, 0.34], "species'_gain_of_bader_electrons_with_the_hole": 0.11, "range_of_the_like_atoms'_initial-state_shifts_from_this_one_eV": [-0.18, 0.52], "correction_for_the_hole's_images_already_included_eV": 2.22}}, {"line": "O 1s", "atom": "O5", "which_is": "surface O bonded to H and Si, and to Fe of the species", "atoms_like_it_with_itself": 1, "bond_lengths_ang": {"H": [0.97], "Si": [1.65], "species Fe": [2.13]}, "hydrogen_bonds": ["donated to O, 2.26 Å from the H"], "height_over_the_clean_face's_outermost_heavy_atom_ang": -0.3, "doubt": "Its energy was slow to settle, probably as electrons drifted into a level that the hole pulls down. So every functional's value may include some or all of that transfer, and a measured line may be split, or lie higher. ", "binding_energy_eV": {"r²SCAN": 539.04, "HSE06": 538.97, "PBEsol": 539.0}, "shifts": [{"from": "the substrate's own line", "eV": {"r²SCAN": 1.07, "HSE06": 1.02, "PBEsol": 1.05}, "initial-state_part_in_r²SCAN_eV": 1.03, "final-state_part_in_r²SCAN_eV": 0.04}], "in_r²SCAN": {"bader_charge_without_and_with_the_hole_e": [-1.45, -0.89], "correction_for_the_hole's_images_already_included_eV": 2.06}}], "agreement_of_the_functionals": {"shifts_whose_sign_they_agree_on": 7, "shifts_whose_sign_they_disagree_on": 0, "their_mean_span": "0.07 eV, or 6% of the shifts' mean size"}, "clean_face's_top_atoms'_binding_energies_in_r²SCAN_eV": ["O bonded to H and Si, 0.3 Å deep: 538.52", "O bonded to 2 Si, 1.3 Å deep: 538.13", "O bonded to 2 Si, 1.9 Å deep: 538.04", "O bonded to 2 Si, 2.9 Å deep: 537.98"], "structure": {"about": "In Å, with z along the outward normal. The atoms with lines are numbered, and the rest of the species and the slab's nearest atoms follow.", "cell_ang": [[12.857, 0.0, 0.0], [-2.052, 12.692, 0.0], [0.0, 0.0, 23.0]], "atoms": ["Fe1 0.00 0.00 0.00", "O2 0.86 0.72 2.68", "O3 1.90 -2.25 0.02", "C4 -1.28 -1.16 -0.23", "O5 0.97 0.95 -1.64", "C -1.22 1.30 0.05", "O -2.02 2.12 0.11", "O -2.14 -1.94 -0.24", "C 1.17 -1.37 -0.01", "C 0.58 0.48 1.59", "H 1.88 1.23 -1.40", "Si 0.76 0.38 -3.17", "H -2.66 3.76 -0.97", "H -4.16 -2.06 -0.77", "O 1.31 1.49 -4.20", "O 1.60 -0.98 -3.31", "O -0.78 0.04 -3.43", "O -4.90 -1.73 -1.28", "O -2.88 4.31 -1.72", "O 4.14 1.33 -1.37", "O 0.44 -3.32 -2.68", "O -2.14 -3.43 -3.13", "O -3.30 -0.10 -2.68", "O -8.14 -2.08 -1.71", "O -2.13 2.22 -3.23", "O 3.27 2.95 -3.14", "Si 2.08 2.92 -4.23", "O -1.17 -5.04 -1.35", "Si -4.57 -1.11 -2.74"]}, "run_times": ["the ground state of a slab in VASP, in PBEsol and then r²SCAN and then HSE06, with its answer to a field (121 atoms): 2,886 s on 16 vCPUs (Intel Xeon).", "a core hole of a slab in VASP, in PBEsol and then r²SCAN and then HSE06, 5 runs (121 atoms): 1,537 to 2,459 s each on 16 vCPUs (AMD EPYC, Intel Xeon)."]}